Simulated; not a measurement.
{"material": "amorphous SiO₂/largely crystalline HfO₂ with an oxide layer of Sr", "family": "dipole layers between amorphous silica and largely crystalline hafnia", "design": {"dopant": "Sr", "codopant": null, "share": 50}, "added_cations_1e14_per_cm2": {"Sr": 7.26}, "method": "Learned potentials made this structure. NEP89 quenched the two films, and PET-MAD relaxed them, and then, with every mass set to 25 u, melted the middle of the stack at 5000 K, held it at 3200 K for 4.5 ps, cooled it to 1400 K in 9 ps and then to 100 K, and relaxed it. r²SCAN at 500 eV (PAW, Γ point, dipole correction) then relaxed it for up to 12 steps, towards 0.12 eV/Å. Atoms tagged 0 stayed where the potentials put them, and those tagged 2 moved as one body. The undoped stacks' and crystalline oxides' values were calculated beforehand in the DFT code, with the same PAW files. A threshold shift is the vacuum step of a blank, which is the same stack with a layer of HfO₂, less this stack's.", "check_against_measurements": "This method missed its check: for six elements, differences between mean shifts were 0.32 V off, where 0.25 was allowed and predicting no change gives 0.44. That supports a large change's direction, and not its size. The other quantities are unchecked. Measured with Sr alone, in other stacks: the most negative of five caps of unknown dose (Kirsch et al., Applied Physics Letters, 2008), whose shifts were 0.25 to 0.6 V in size (Sivasubramani et al., VLSI Symposium 2007).", "limits": "There is no silicon channel, gate metal or fixed charge, and the layer was put at the interface by hand. The potentials have no explicit long-range electrostatics. PET-MAD's energies favour large dipoles more than r²SCAN's do, so it probably exaggerates differences between layers. The slab's free faces can set its gap. The melt's height is fixed by an assumed volume for each oxide, which the added thickness mostly repeats.", "note": "This is one small glass. Its step scatters from glass to glass by 0.6 to 1.2 V, depending on the layer, so only the mean of many is a prediction. A state's shares are as the DFT code divides it among the atoms, and another division would give other shares.", "zero_of_the_shifts": "The blank only adds HfO₂ to HfO₂, which should shift nothing, yet its vacuum step lies 0.26 ± 0.05 V from that of the stack with no layer, for an unknown cause. So the zero of these shifts is unsure by about that much, and those from the blank were mostly more negative than the measured ones.", "threshold_shift_of_all_cells_V": {"mean": -1.185, "standard_error": 0.085, "cells": 127, "mean_from_the_stack_with_no_layer": -0.909}, "r2SCAN": {"vacuum_step_hafnia_less_silica_eV": -1.354, "slab_gap_eV": 3.718, "highest_filled_state_shares": {"O": 0.94, "Si": 0.03, "Hf": 0.0, "Sr": 0.02}, "lowest_empty_state_shares": {"O": 0.62, "Si": 0.08, "Hf": 0.04, "Sr": 0.26}, "threshold_shift_V": -0.19, "largest_force_left_eV_per_angstrom": 0.232, "dopants": {"Sr": {"effective_coordination_number": 4.8, "oxygen_bond_angstrom": 2.514, "share_of_its_oxygens_on_Si": 0.75, "share_of_its_oxygens_on_Hf": 0.34}}, "Si_O_Si_bridges": 41, "oxygens_on_one_Si": 14, "O_O_bonds": 0}, "structure_from_the_learned_potentials": {"cell_angstrom": [10.5, 10.5, 29.0], "elements": "O Si Si Si O O O Si O O O O O O O Si O O Si Si O O Si O O Si O O Si O Si O Si O Si O O O Si O O O O O Si Si O O O Si O O O O Si O O Si O O O O O Si O Si O Si Si Si O O O O O Hf O Hf O O Hf Hf Hf Hf Hf O O O Hf O O O O Hf O Hf O O O O O O O O O O O O O Hf O Hf Hf O Hf Hf O O O O Hf Hf O O O Hf O O Hf O Hf Hf Hf O O O Hf O O O O Hf O O Sr O O Sr O Sr Sr O Sr O Sr Sr O O Sr O", "tags": "1110101001101010110001001000111010000111111011110110101010000101001110101111211111112121212222212212122212221221222111112111222111222211221221211111111111111111", "positions_angstrom": [[0.339, 5.543, 14.148], [6.802, 9.656, 10.311], [4.94, 4.021, 12.813], [6.634, 8.382, 7.353], [10.208, 0.753, 11.786], [3.826, 2.789, 8.668], [8.535, 6.624, 12.364], [9.465, 2.589, 8.121], [0.504, 2.255, 7.657], [7.542, 4.714, 10.909], [1.789, 7.072, 9.976], [0.215, 10.23, 7.614], [1.462, 6.416, 16.374], [9.564, 5.928, 5.933], [8.288, 10.382, 10.444], [0.152, 10.073, 5.979], [9.52, 4.146, 12.357], [5.216, 6.35, 10.552], [8.408, 1.641, 5.684], [4.251, 2.934, 7.128], [5.741, 6.997, 7.355], [2.743, 1.242, 13.081], [5.97, 5.375, 7.276], [7.142, 5.053, 6.212], [10.162, 7.896, 14.958], [5.689, 0.572, 5.946], [8.088, 7.968, 6.81], [10.138, 7.206, 8.244], [0.315, 1.826, 10.722], [0.909, 3.042, 13.932], [6.016, 5.052, 10.267], [8.391, 1.663, 7.319], [2.1, 2.663, 12.884], [6.766, 9.087, 8.795], [2.854, 0.858, 5.992], [1.548, 0.157, 5.32], [4.211, 0.313, 5.276], [1.301, 0.87, 9.83], [0.256, 7.215, 9.74], [9.043, 3.462, 14.841], [3.256, 3.825, 12.881], [2.273, 7.396, 14.046], [1.348, 2.847, 11.402], [4.683, 4.481, 6.829], [1.001, 6.875, 14.901], [7.881, 8.043, 12.668], [7.448, 7.856, 14.217], [9.578, 2.402, 9.791], [3.076, 2.492, 6.067], [10.13, 4.125, 13.906], [5.093, 5.503, 13.368], [6.43, 4.784, 8.712], [9.963, 5.91, 10.385], [9.149, 4.119, 7.724], [8.608, 7.855, 15.457], [2.651, 0.53, 7.602], [5.837, 2.885, 13.487], [9.586, 7.378, 6.71], [9.504, 0.503, 5.285], [8.792, 3.213, 5.285], [6.974, 1.133, 5.095], [5.262, 3.783, 11.143], [6.045, 9.573, 6.44], [9.538, 9.808, 11.3], [5.433, 1.809, 6.983], [8.686, 4.574, 6.23], [10.276, 8.65, 10.5], [6.967, 10.291, 16.367], [8.916, 5.371, 11.449], [1.196, 0.878, 8.236], [6.813, 8.517, 11.54], [10.424, 8.464, 5.813], [8.379, 2.623, 20.256], [4.826, 2.613, 20.232], [1.279, 2.663, 20.189], [8.536, 6.746, 18.405], [10.105, 1.245, 22.09], [3.019, 4.075, 19.851], [4.833, 7.877, 20.239], [8.084, 5.127, 19.557], [4.75, 1.494, 18.4], [10.097, 4.027, 19.734], [10.141, 9.334, 19.732], [6.555, 9.136, 19.751], [6.605, 5.024, 23.478], [1.307, 5.193, 20.077], [4.856, 8.976, 23.843], [8.403, 7.877, 20.196], [4.856, 7.608, 22.372], [5.117, 5.69, 16.649], [3.1, 3.773, 21.892], [6.605, 6.492, 22.084], [10.108, 3.773, 21.895], [10.104, 5.022, 23.481], [3.103, 1.244, 22.087], [8.388, 1.378, 18.528], [4.852, 3.727, 23.843], [1.357, 8.972, 23.844], [6.569, 7.624, 18.325], [10.104, 6.492, 22.088], [1.391, 10.41, 19.876], [1.357, 3.726, 23.855], [1.354, 0.915, 23.905], [8.355, 0.919, 23.904], [6.668, 2.66, 18.295], [8.351, 6.17, 23.902], [6.612, 3.771, 21.895], [4.856, 0.917, 23.897], [4.993, 5.12, 19.745], [4.855, 2.358, 22.371], [6.612, 9.021, 21.889], [1.345, 1.392, 18.371], [1.354, 7.607, 22.369], [1.354, 6.169, 23.902], [8.355, 7.609, 22.37], [1.335, 6.634, 18.486], [4.728, 2.124, 16.482], [10.158, 7.99, 18.228], [10.003, 2.692, 18.218], [1.378, 7.901, 20.183], [10.105, 10.269, 23.475], [3.156, 9.303, 19.701], [3.163, 0.194, 18.069], [8.278, 9.284, 16.161], [3.106, 6.493, 22.088], [6.607, 10.273, 23.474], [10.107, 9.022, 21.888], [6.588, 10.444, 17.984], [6.573, 3.869, 19.876], [10.076, 0.224, 18.094], [1.354, 2.36, 22.379], [8.357, 2.362, 22.376], [3.104, 10.269, 23.474], [8.36, 3.727, 23.853], [8.298, 10.393, 19.906], [3.038, 2.745, 18.383], [3.104, 5.022, 23.479], [6.608, 1.244, 22.084], [4.927, 10.395, 19.868], [4.856, 6.169, 23.905], [8.358, 8.976, 23.845], [4.723, 6.588, 18.381], [3.104, 9.021, 21.887], [1.554, 1.629, 16.387], [3.498, 0.45, 15.377], [2.972, 5.38, 18.274], [8.26, 6.603, 16.378], [10.02, 1.164, 15.369], [8.994, 9.244, 12.718], [6.69, 3.513, 15.8], [7.325, 2.212, 11.616], [10.155, 5.457, 18.27], [5.008, 7.298, 14.938], [7.779, 1.231, 16.277], [3.805, 1.505, 10.44], [2.93, 4.002, 16.284], [5.824, 0.349, 10.682], [3.17, 7.931, 18.183], [3.144, 6.506, 11.739], [5.702, 9.792, 15.528]]}, "structure_after_r2SCAN": {"cell_angstrom": [10.5, 10.5, 29.0], "elements": "O Si Si Si O O O Si O O O O O O O Si O O Si Si O O Si O O Si O O Si O Si O Si O Si O O O Si O O O O O Si Si O O O Si O O O O Si O O Si O O O O O Si O Si O Si Si Si O O O O O Hf O Hf O O Hf Hf Hf Hf Hf O O O Hf O O O O Hf O Hf O O O O O O O O O O O O O Hf O Hf Hf O Hf Hf O O O O Hf Hf O O O Hf O O Hf O Hf Hf Hf O O O Hf O O O O Hf O O Sr O O Sr O Sr Sr O Sr O Sr Sr O O Sr O", "tags": "1110101001101010110001001000111010000111111011110110101010000101001110101111211111112121212222212212122212221221222111112111222111222211221221211111111111111111", "positions_angstrom": [[-0.506, 5.285, 14.578], [6.765, 9.663, 10.302], [4.89, 3.954, 12.772], [6.634, 8.382, 7.353], [10.183, 0.729, 11.784], [3.826, 2.789, 8.668], [8.639, 6.665, 12.385], [9.465, 2.589, 8.121], [0.504, 2.255, 7.657], [7.552, 4.828, 10.904], [1.795, 7.231, 9.953], [0.215, 10.23, 7.614], [1.028, 6.251, 16.419], [9.564, 5.928, 5.933], [8.232, 10.424, 10.47], [0.152, 10.073, 5.979], [9.506, 4.123, 12.283], [5.103, 6.27, 10.578], [8.408, 1.641, 5.684], [4.251, 2.934, 7.128], [5.741, 6.997, 7.355], [2.553, 1.243, 13.151], [5.97, 5.375, 7.276], [7.142, 5.053, 6.212], [9.782, 7.788, 15.082], [5.689, 0.572, 5.946], [8.088, 7.968, 6.81], [10.138, 7.206, 8.244], [0.274, 1.791, 10.708], [0.946, 3.276, 13.962], [6.016, 5.048, 10.27], [8.391, 1.663, 7.319], [2.005, 2.689, 12.874], [6.766, 9.087, 8.795], [2.854, 0.858, 5.992], [1.548, 0.157, 5.32], [4.211, 0.313, 5.276], [1.291, 0.862, 9.83], [0.254, 7.264, 9.739], [8.804, 2.787, 14.382], [3.226, 3.761, 12.667], [1.618, 6.883, 13.889], [1.246, 2.843, 11.407], [4.683, 4.481, 6.829], [0.465, 6.579, 14.946], [7.847, 8.024, 12.623], [7.241, 7.816, 14.109], [9.552, 2.376, 9.779], [3.076, 2.492, 6.067], [9.88, 3.85, 13.878], [5.024, 5.396, 13.426], [6.43, 4.784, 8.712], [10.044, 5.915, 10.395], [9.149, 4.119, 7.724], [8.214, 7.715, 15.469], [2.651, 0.53, 7.602], [5.679, 2.765, 13.488], [9.586, 7.378, 6.71], [9.504, 0.503, 5.285], [8.792, 3.213, 5.285], [6.974, 1.133, 5.095], [5.363, 3.73, 11.15], [6.045, 9.573, 6.44], [9.464, 9.815, 11.32], [5.433, 1.809, 6.983], [8.686, 4.574, 6.23], [10.162, 8.639, 10.522], [6.479, 10.104, 16.39], [8.954, 5.411, 11.436], [1.196, 0.878, 8.236], [6.836, 8.446, 11.442], [10.424, 8.464, 5.813], [7.82, 2.447, 20.255], [4.247, 2.426, 20.213], [0.733, 2.482, 20.18], [7.959, 6.568, 18.399], [9.536, 1.065, 22.089], [2.44, 3.855, 19.844], [4.288, 7.696, 20.244], [7.495, 4.942, 19.518], [4.188, 1.315, 18.393], [9.537, 3.842, 19.725], [9.588, 9.142, 19.73], [6.001, 8.957, 19.752], [6.036, 4.844, 23.477], [0.732, 5.005, 20.071], [4.288, 8.796, 23.842], [7.834, 7.679, 20.176], [4.288, 7.428, 22.371], [4.635, 5.4, 16.768], [2.532, 3.593, 21.891], [6.036, 6.312, 22.083], [9.54, 3.593, 21.894], [9.536, 4.842, 23.48], [2.534, 1.064, 22.086], [7.855, 1.191, 18.546], [4.283, 3.546, 23.842], [0.789, 8.792, 23.843], [5.996, 7.457, 18.293], [9.535, 6.312, 22.087], [0.836, 10.228, 19.845], [0.788, 3.546, 23.854], [0.785, 0.735, 23.904], [7.786, 0.739, 23.903], [6.116, 2.45, 18.3], [7.782, 5.99, 23.901], [6.043, 3.591, 21.894], [4.287, 0.737, 23.896], [4.434, 4.934, 19.803], [4.287, 2.178, 22.37], [6.044, 8.841, 21.888], [0.794, 1.183, 18.318], [0.785, 7.427, 22.368], [0.785, 5.989, 23.901], [7.787, 7.429, 22.369], [0.775, 6.444, 18.496], [4.233, 1.918, 16.448], [9.583, 7.801, 18.213], [9.461, 2.503, 18.224], [0.796, 7.724, 20.186], [9.536, 10.089, 23.474], [2.602, 9.128, 19.705], [2.634, 0.002, 18.072], [7.807, 9.109, 16.202], [2.538, 6.313, 22.087], [6.038, 10.092, 23.473], [9.538, 8.842, 21.887], [6.067, 10.248, 17.983], [6.009, 3.674, 19.878], [9.509, 0.014, 18.095], [0.785, 2.18, 22.378], [7.788, 2.182, 22.376], [2.535, 10.089, 23.473], [7.791, 3.547, 23.852], [7.742, 10.211, 19.926], [2.474, 2.564, 18.315], [2.535, 4.841, 23.478], [6.04, 1.063, 22.083], [4.387, 10.22, 19.861], [4.288, 5.989, 23.904], [7.79, 8.796, 23.844], [4.158, 6.389, 18.45], [2.535, 8.841, 21.886], [0.956, 1.247, 16.341], [2.998, 0.216, 15.373], [2.43, 5.198, 18.316], [7.646, 6.481, 16.315], [9.497, 0.537, 15.342], [8.9, 9.29, 12.763], [6.285, 3.213, 15.814], [7.406, 2.233, 11.826], [9.577, 5.277, 18.25], [5.119, 7.032, 15.138], [7.298, 1.03, 16.288], [3.81, 1.549, 10.49], [2.528, 3.939, 16.255], [5.756, 0.303, 10.731], [2.616, 7.742, 18.228], [2.979, 6.389, 11.735], [5.253, 9.581, 15.521]]}, "run_times": ["melt and quench of 2 cells with the learned potential PET-MAD, 64 runs (160 atoms): 2,060 to 5,392 s each on 4 vCPUs (AMD EPYC, Intel Xeon).", "r²SCAN relaxation, 127 runs (160 atoms): 83 to 706 s each on 16 vCPUs (AMD EPYC, Intel Xeon).", "HSE06 single point, 4 runs (160 atoms): 406 to 810 s each on 16 vCPUs (AMD EPYC, Intel Xeon)."]}